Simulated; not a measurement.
{"formula": "Ta4Ir5Ga", "space_group": "Pmmm", "property": "plasma frequency and Fermi velocity", "method": {"name": "r²SCAN", "program": "The DFT code and BoltzTraP2 26.3.1", "known_error": "In our tests on 28 metals, its plasma frequencies missed the measured ones by 13% in the median and were mostly too high, most of all in the magnets Fe and FeSn, at 1.7 and 2.6 times the measured."}, "notes": ["BoltzTraP2 interpolated the bands from 4025 irreducible k-points. The sums over the Fermi surface are at 300 K, without spin–orbit coupling. The plasma frequency is Drude's, unscreened. All electrons are taken to have one mean free path λ, which isn't calculated. Correlations that make electrons heavier are left out."], "structure": {"cell": {"a": 2.861, "b": 3.777, "c": 14.381}, "sites": [["Ta", "2q", 0, 0, 0.0998], ["Ta", "2q", 0, 0, 0.3042], ["Ir", "1f", 0.5, 0.5, 0], ["Ir", "2t", 0.5, 0.5, 0.2013], ["Ir", "2t", 0.5, 0.5, 0.4041], ["Ga", "1c", 0, 0, 0.5]], "relaxed_in": "r²SCAN", "starting_structure": "a calculated one from the Alexandria database"}, "values": {"plasma_frequency_eV": 5.86, "rms_fermi_velocity_1e5_m_per_s": 5.62, "resistivity_times_mean_free_path_1e-16_ohm_m2": 8.84, "lowest_plasma_frequency_eV": 3.42, "highest_plasma_frequency_eV": 7.13, "resistivity_times_mean_free_path_along_best_axis_1e-16_ohm_m2": 5.89, "resistivity_times_mean_free_path_along_worst_axis_1e-16_ohm_m2": 24.4}, "ground_state": {"method": "r²SCAN", "program": "dft", "energy_above_hull_meV_per_atom": 56, "magnetic_order": "none"}, "notes_on_the_results": {"notes": ["The plasma frequency is 7.13 eV along a, 6.36 along b and 3.42 along c, with a root mean square of 5.86. On their own k-mesh, these sums have 0.65 states per eV and atom at the Fermi level.", "The resistivity times λ is 5.89 × 10⁻¹⁶ Ω m² along a, 7.78 along b and 24.4 along c, with a harmonic mean of 8.84."]}, "run_times": {"this_property": ["r²SCAN single point with band energies, 13 runs (10 atoms, 280 k-points): from 10 s (bands at 106 k-points) to 30 s (bands at 1,006 k-points) on 16 vCPUs (AMD EPYC), summing to 4.7 min.", "BoltzTraP2, band interpolation and Boltzmann transport, 4 runs (10 atoms, 11 bands): from 9 s (106 irreducible k-points) to 20 s (1,596 irreducible k-points) on 4 vCPUs (Intel Xeon), summing to 49 s.", "BoltzTraP2, band interpolation and Boltzmann transport (10 atoms, 11 bands, 4,025 irreducible k-points): 87 s on 32 vCPUs (AMD EPYC).", "Together these used 2.1 vCPU-hours."]}}